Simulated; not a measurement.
{"formula": "NaZn2(SO3)2(OH)·H2O", "space_group": "P-1", "property": "spin–orbit splittings at the band edges", "method": {"name": "r²SCAN with spin–orbit coupling", "program": "dft", "known_error": "In our tests on 11 semiconductors with no atom heavier than tellurium, r²SCAN's split-off energies were typically 5% under the measured ones (in Carrier and Wei, arXiv:cond-mat/0403409), while its gaps are usually too narrow, and its spin splittings have had only one test against measurement (Sakano et al., arXiv:1205.3005)."}, "notes": ["The bands, and so the gap, were made self-consistent with spin–orbit coupling, with no atom moved.", "The crystal has an inversion, which with time reversal keeps every level twofold, so no band's spins are split.", "Coordinates of k are in the reciprocal axes of the conventional cell.", "The remaining notes are on the crystal's structure and ground state.", "The gap in r²SCAN+rVV10 is typically 20 to 30% too narrow, by our tests."], "structure": {"cell": {"a": 6.27, "b": 7.7, "c": 8.806, "alpha": 101.13, "beta": 109.45, "gamma": 111.83}, "sites": [["Na", "2i", 0.0752, 0.1803, 0.4154], ["Zn", "1a", 0, 0, 0], ["Zn", "1d", 0.5, 0, 0], ["Zn", "2i", 0.3171, 0.8287, 0.3053], ["H", "2i", 0.0476, 0.5517, 0.7649], ["H", "2i", 0.1147, 0.7159, 0.9928], ["H", "2i", 0.203, 0.4495, 0.2299], ["S", "2i", 0.2545, 0.2596, 0.8029], ["S", "2i", 0.432, 0.6923, 0.647], ["O", "2i", 0.0152, 0.8326, 0.3481], ["O", "2i", 0.0902, 0.5116, 0.203], ["O", "2i", 0.2137, 0.8565, 0.0695], ["O", "2i", 0.2304, 0.0819, 0.8696], ["O", "2i", 0.2923, 0.2587, 0.2364], ["O", "2i", 0.3148, 0.7393, 0.7667], ["O", "2i", 0.4148, 0.2602, 0.7065], ["O", "2i", 0.4709, 0.8584, 0.5692]], "relaxed_in": "r²SCAN+rVV10", "starting_structure": "a calculated one from the Materials Project"}, "values": {"r²SCAN_gap_without_the_coupling_eV": 5.1, "r²SCAN_gap_with_the_coupling_eV": 5.1, "valence_top_at": "zone-boundary point k = (0, 0.5, −0.5)", "conduction_bottom_at": "near k = (0.06, −0.35, 0.42)", "valence_spin_splitting_meV": 0, "valence_spin_splitting_coefficient_α_eV_Å": 0, "conduction_spin_splitting_meV": 0, "conduction_spin_splitting_coefficient_α_eV_Å": 0}, "ground_state": {"method": "r²SCAN+rVV10", "program": "dft", "energy_above_hull_meV_per_atom": 88, "magnetic_order": "none"}, "notes_on_the_results": {"notes": ["Without the coupling, neither edge is a threefold level that lies clear of the other bands, so no split-off energy is given."]}, "run_times": {"this_property": ["r²SCAN single point, 2 runs (32 atoms): 8 s (36 k-points) and 20 s (120 k-points) on 16 vCPUs (AMD EPYC).", "r²SCAN single point with band energies, 3 runs (32 atoms, 36 k-points): from 10 s (bands at 102 k-points) to 15 s (bands at 53 k-points) on 16 vCPUs (AMD EPYC), summing to 37 s.", "r²SCAN+SOC single point with band energies (32 atoms, 36 k-points, with a search for the band edges over many further k-points): 27 s on 16 vCPUs (AMD EPYC).", "Together these used 25 vCPU-minutes."]}}